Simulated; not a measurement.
{"molecule": "Pd(MeCp)(allyl)", "what": "How (allyl)(methylcyclopentadienyl)palladium ionises, takes up an electron and breaks into ions, in the gas", "formula": "C9H12Pd", "ligands": {"MeCp": "methylcyclopentadienyl", "allyl": "allyl"}, "about": "Each species is calculated as one molecule in vacuum, in its lowest form found. Molecules are chosen to fill series, and some have never been made.", "series": ["The ions of M(MeCp)(allyl), in the gas", "The ions of Pd(allyl)X, in the gas", "Ions by the loss of MeCp from M(MeCp)(allyl), in the gas", "Ions by the loss of X from Pd(allyl)X, in the gas", "Ions by the loss of allyl from M(MeCp)(allyl), in the gas", "Ions by the loss of allyl from Pd(allyl)X, in the gas"], "method": {"program": "PySCF 2.15.1, with density fitting. Our own code converges most of its orbitals, by direct minimisation, moves the atoms, and does some of its sums in a faster order.", "structures": "Relaxed in ωB97X-D3(BJ) and def2-TZVP (def2-SVP on C and H past 12 atoms), with core potentials beyond Kr, and with diffuse s and p functions for an anion. Differences of its forces gave the harmonic vibrations. Hirshfeld's charges and spins rest on spherical, spin-restricted Hartree–Fock atoms in their ground configurations, with fractional fillings.", "search": "A neutral's shapes, conformers and spins were searched with the learned potential OrbMol-v2, and then with DFT. Each ion was relaxed in its likely spins, first in def2-SVP, from the neutral's structure, from forms that the potential proposed and, with up to 8 atoms, from stretched and bent ones. It's the lowest form that any start reached, even if its bonds changed. Other isomers weren't searched for, and may lie lower.", "energies": "Differences of single points on those structures, with all electrons and scalar relativity (X2C), in x2c-TZVPPall with diffuse s, p and d functions (on H, x2c-TZVPall with a diffuse s). Each electronic state is the lowest found in ωB97X-D3(BJ), and the other methods start from it. Open shells are unrestricted, and so is a singlet where that was found to lower it. The main method is ωB97M-V, whose VV10 term is added after convergence, and B2GP-PLYP is a double hybrid. Each species has the spin that is lowest in ωB97M-V, unless all three other functionals put another lower. PBE0, and r²SCAN more so, tend to spread a hole or an extra electron too widely, which makes such ions too stable. An anion counts only if it holds its electron, in ωB97M-V and at its own structure, since the energy of one that doesn't depends on the basis.", "shared_terms": "Every method's value includes the same spin–orbit shift, from two-component X2C with Boettger's screening, in a split-valence basis, with 30% exact and 70% non-collinear Slater exchange, whose spin part is scaled where a transition metal's spin would otherwise change. In tests that scaling itself lowered a state by up to 0.14 eV (2% of an ionisation energy), and which states had it isn't recorded. The shift can also miss much of a degenerate level's lowering, which matters most in small radicals of heavy metals. Adiabatic values and thresholds are for 0 K, with the same unscaled zero-point energies. Vertical ones have none. An affinity is positive where the anion lies below the neutral.", "neutrals_whose_search_was_refined_in_PBE0-D3(BJ)_in_dft": ["Pd(MeCp)(allyl)", "Pd(allyl)", "MeCp", "Pd(MeCp)", "allyl"]}, "checks_against_measurements": ["On 24 measured vertical ionisation energies of transition metals' compounds (d⁰ and d¹⁰ halides and oxides, metallocenes and two carbonyls), ωB97M-V is off by a mean of 0.22 eV (2.3%), which passes the limit of 5% that was set beforehand, as do its trends. It had no case like this one, so this counts as unchecked.", "On 23 measured adiabatic ionisation energies of transition metals' compounds (small oxides, carbonyls, Cp compounds and three monofluorides), ωB97M-V is off by a mean of 0.22 eV (2.9%), which passes the limit of 5% that was set beforehand, as do its trends. It had no case like this one, so this counts as unchecked.", "On 36 measured adiabatic electron affinities of transition metals' compounds (mostly oxides and carbonyls, with only two halides), ωB97M-V is off by a mean of 0.20 eV (9.8%), which passes the limit of 12% that was set beforehand, as do its trends. It had no case like this one, so this counts as unchecked.", "On 14 measured vertical detachment energies (two thirds of them of metal halides' closed-shell anions), ωB97M-V is off by a mean of 0.13 eV (2.7%), but that is too few to judge. It gave no value for 1 more. Its mean signed error is -2.0%, and its largest is 0.22 eV. Its differences between related molecules are 17% off, and 5 of the 5 that are clearly not zero have the right sign. The other methods' mean errors are PBE0-D3(BJ) 11.1% on 14, r²SCAN-D4 15.0% on 14, B2GP-PLYP-D3(BJ) 5.4% on 14, CCSD(T) 1.2% on 14.", "On 16 measured thresholds of dissociative ionisation (of halomethanes, three hydrides and three carbonyls), ωB97M-V is off by a mean of 0.25 eV (2.1%), which passes the limit of 3% that was set beforehand, as do its trends. It had no case like this one, so this counts as unchecked.", "Vertical affinities and the other thresholds have no check of their own."], "check_of_the_search": "120 of these molecules, of up to 25 atoms, were drawn at random and calculated again from other starts, with twice the search. Of 63 main-group ones, 59 kept their ionisation energies and adiabatic affinity within 0.05 eV (about 0.5% of an ionisation energy), and in 1 a value changed by over 0.2 eV or only one search found the ion. Of 57 with a transition metal, 54 kept their ionisation energies and adiabatic affinity within 0.05 eV (about 0.5% of an ionisation energy), and in none a value changed by over 0.2 eV or only one search found the ion.", "check_in_a_second_code": "Psi4 1.11 repeated ωB97M-V's single points for 56 small molecules drawn at random, from its own first guess and with no search for the electronic state. Of 99 adiabatic ionisation energies and affinities, 88 agree within 0.02 eV (about 0.2% of an ionisation energy, or 1% of an affinity), and 9 differ by over 0.1 eV. In 8 of those Psi4's total energies are the higher, as they would be if it stopped in a higher state. The median difference is 0.3 meV. ", "doubts": ["Some of these results are doubtful; see the notes after them."], "ionisation": {"vertical_ionisation_energy": {"eV": {"ωB97M-V": 7.06, "PBE0-D3(BJ)": 6.94, "r²SCAN-D4": 6.85, "B2GP-PLYP-D3(BJ)": 7.0}, "agreement": "They agree on its sign, and span 0.21 eV (3% of ωB97M-V's).", "of_which_eV": {"spin–orbit": 0.0}}, "adiabatic_ionisation_energy": {"eV": {"ωB97M-V": 6.69, "PBE0-D3(BJ)": 6.6, "r²SCAN-D4": 6.53, "B2GP-PLYP-D3(BJ)": 6.67}, "agreement": "They agree on its sign, and span 0.16 eV (2% of ωB97M-V's).", "of_which_eV": {"zero-point": 0.01, "spin–orbit": 0.0}}, "the_ion's_relaxation_from_the_neutral's_structure_in_ωB97M-V_eV": -0.38, "the_orbital_that_is_emptied_in_ωB97M-V": {"percent_on": {"C 2p": 74, "Pd 4d": 23}, "rms_radius_Å": 2.0, "without_that_electron_it_is_a": "doublet"}}, "attachment": {"adiabatic_electron_affinity": {"the_ion_is": "rearranged", "eV": {"ωB97M-V": 0.5, "PBE0-D3(BJ)": 0.49, "r²SCAN-D4": 0.52, "B2GP-PLYP-D3(BJ)": 0.25}, "agreement": "They agree on its sign, and span 0.27 eV (54% of ωB97M-V's).", "of_which_eV": {"zero-point": 0.15, "spin–orbit": 0.0}}, "anion's_vertical_detachment_energy": {"the_ion_is": "rearranged", "eV": {"ωB97M-V": 1.19, "PBE0-D3(BJ)": 1.04, "r²SCAN-D4": 0.97, "B2GP-PLYP-D3(BJ)": 0.81}, "agreement": "They agree on its sign, and span 0.38 eV (32% of ωB97M-V's).", "of_which_eV": {"spin–orbit": 0.0}}, "the_extra_electron's_orbital_in_the_relaxed_anion_in_ωB97M-V": {"percent_on": {"C 2p": 64, "Pd 4d": 32}, "rms_radius_Å": 2.4, "without_that_electron_it_is_a": "singlet"}, "notes": ["At the neutral's structure, Pd(MeCp)(allyl)⁻ isn't bound in these calculations, so no vertical affinity is given.", "Pd(MeCp)(allyl)⁻ has 1 stretched or broken Pd–C bond (3.10 Å).", "A spectrum is unlikely to show the adiabatic value, since that form is so unlike the neutral, and a barrier may lie between them."]}, "breaking": {"a_threshold_is": "The least energy that an electron has to bring, for two parts at rest in their lowest forms. An ion can appear later than that, since no barrier or rate of breaking is calculated, and attachment happens only at the molecule's resonances, which aren't calculated either. A negative threshold means that the step gives out energy. To break a bond into neutrals or an ion pair, an electron usually has to excite the molecule first, which can take several eV more than the energy given. Only the breaks that are listed were calculated, and another, such as one within a ligand or the loss of H2 or HX, may need less.", "breaks": [{"parts": [{"species": "Pd(allyl)", "name": "(allyl)palladium", "spins": {"Pd(allyl)": "doublet", "Pd(allyl)⁺": "singlet", "Pd(allyl)⁻": "singlet"}, "in_ωB97M-V_eV": {"adiabatic ionisation energy": 6.33, "adiabatic electron affinity, to Pd(allyl)⁻ (rearranged)": 0.8}, "notes": ["Pd(allyl)⁻ has 1 stretched or broken Pd–C bond (3.87 Å).", "In the search's def2-SVP, the lowest form with the neutral's bonds is a singlet 0.5 eV higher, which may not be a minimum."]}, {"species": "MeCp", "name": "methylcyclopentadienyl radical", "spins": {"MeCp": "doublet", "MeCp⁺": "triplet", "MeCp⁻": "singlet"}, "in_ωB97M-V_eV": {"adiabatic ionisation energy": 8.0, "adiabatic electron affinity": 1.6}}], "thresholds": [{"bond dissociation energy at 0 K": "Pd(MeCp)(allyl) → Pd(allyl) + MeCp", "eV": {"ωB97M-V": 2.98, "PBE0-D3(BJ)": 3.04, "r²SCAN-D4": 3.17, "B2GP-PLYP-D3(BJ)": 3.43}, "agreement": "They agree on its sign, and span 0.45 eV (15% of ωB97M-V's).", "of_which_eV": {"zero-point": -0.18, "spin–orbit": 0.01}}, {"dissociative ionisation": "e⁻ + Pd(MeCp)(allyl) → Pd(allyl)⁺ + MeCp + 2 e⁻", "eV": {"ωB97M-V": 9.31, "PBE0-D3(BJ)": 9.39, "r²SCAN-D4": 9.52, "B2GP-PLYP-D3(BJ)": 9.65}, "agreement": "They agree on its sign, and span 0.34 eV (4% of ωB97M-V's).", "of_which_eV": {"zero-point": -0.11, "spin–orbit": 0.01}, "dissociation_energy_of_Pd(MeCp)(allyl)⁺_into_these_in_ωB97M-V_eV": 2.62}, {"dissociative ionisation": "e⁻ + Pd(MeCp)(allyl) → Pd(allyl) + MeCp⁺ + 2 e⁻", "eV": {"ωB97M-V": 10.98, "PBE0-D3(BJ)": 10.94, "r²SCAN-D4": 11.01, "B2GP-PLYP-D3(BJ)": 11.3}, "agreement": "They agree on its sign, and span 0.36 eV (3% of ωB97M-V's).", "of_which_eV": {"zero-point": -0.15, "spin–orbit": 0.01}, "dissociation_energy_of_Pd(MeCp)(allyl)⁺_into_these_in_ωB97M-V_eV": 4.29}, {"dissociative attachment": "e⁻ + Pd(MeCp)(allyl) → Pd(allyl)⁻ (rearranged) + MeCp", "eV": {"ωB97M-V": 2.18, "PBE0-D3(BJ)": 2.13, "r²SCAN-D4": 2.18, "B2GP-PLYP-D3(BJ)": 2.37}, "agreement": "They agree on its sign, and span 0.24 eV (11% of ωB97M-V's).", "of_which_eV": {"zero-point": -0.21, "spin–orbit": 0.01}, "dissociation_energy_of_Pd(MeCp)(allyl)⁻_into_these_in_ωB97M-V_eV": 2.68}, {"dissociative attachment": "e⁻ + Pd(MeCp)(allyl) → Pd(allyl) + MeCp⁻", "eV": {"ωB97M-V": 1.38, "PBE0-D3(BJ)": 1.49, "r²SCAN-D4": 1.67, "B2GP-PLYP-D3(BJ)": 1.77}, "agreement": "They agree on its sign, and span 0.39 eV (28% of ωB97M-V's).", "of_which_eV": {"zero-point": -0.2, "spin–orbit": 0.01}, "dissociation_energy_of_Pd(MeCp)(allyl)⁻_into_these_in_ωB97M-V_eV": 1.88}, {"ion pair": "e⁻ + Pd(MeCp)(allyl) → Pd(allyl)⁺ + MeCp⁻ + e⁻", "eV": {"ωB97M-V": 7.71, "PBE0-D3(BJ)": 7.85, "r²SCAN-D4": 8.02, "B2GP-PLYP-D3(BJ)": 8.0}, "agreement": "They agree on its sign, and span 0.31 eV (4% of ωB97M-V's).", "of_which_eV": {"zero-point": -0.13, "spin–orbit": 0.01}}]}, {"parts": [{"species": "Pd(MeCp)", "name": "(methylcyclopentadienyl)palladium", "spins": {"Pd(MeCp)": "doublet"}, "notes": ["Its ions weren't calculated here."]}, {"species": "allyl", "name": "allyl radical", "spins": {"allyl": "doublet", "allyl⁺": "singlet", "allyl⁻": "singlet"}, "in_ωB97M-V_eV": {"adiabatic ionisation energy": 8.01, "adiabatic electron affinity": 0.49}}], "thresholds": [{"bond dissociation energy at 0 K": "Pd(MeCp)(allyl) → Pd(MeCp) + allyl", "eV": {"ωB97M-V": 2.82, "PBE0-D3(BJ)": 2.96, "r²SCAN-D4": 3.11, "B2GP-PLYP-D3(BJ)": 3.38}, "agreement": "They agree on its sign, and span 0.56 eV (20% of ωB97M-V's).", "of_which_eV": {"zero-point": -0.21, "spin–orbit": -0.02}}, {"dissociative ionisation": "e⁻ + Pd(MeCp)(allyl) → Pd(MeCp) + allyl⁺ + 2 e⁻", "eV": {"ωB97M-V": 10.83, "PBE0-D3(BJ)": 11.14, "r²SCAN-D4": 11.42, "B2GP-PLYP-D3(BJ)": 11.36}, "agreement": "They agree on its sign, and span 0.59 eV (5% of ωB97M-V's).", "of_which_eV": {"zero-point": -0.15, "spin–orbit": -0.02}, "dissociation_energy_of_Pd(MeCp)(allyl)⁺_into_these_in_ωB97M-V_eV": 4.14}, {"dissociative attachment": "e⁻ + Pd(MeCp)(allyl) → Pd(MeCp) + allyl⁻", "eV": {"ωB97M-V": 2.33, "PBE0-D3(BJ)": 2.55, "r²SCAN-D4": 2.77, "B2GP-PLYP-D3(BJ)": 2.92}, "agreement": "They agree on its sign, and span 0.59 eV (25% of ωB97M-V's).", "of_which_eV": {"zero-point": -0.29, "spin–orbit": -0.02}, "dissociation_energy_of_Pd(MeCp)(allyl)⁻_into_these_in_ωB97M-V_eV": 2.83}]}], "notes": ["Some or all of the channels that give an ion of Pd(MeCp) are missing here, and they may need much less than those given."]}, "structures": [{"species": "Pd(MeCp)(allyl)", "spin": "singlet", "in_ωB97X-D3(BJ)": {"parts": [{"part": "Pd", "count": 1, "Hirshfeld_charge_e": 0.6}, {"part": "MeCp", "count": 1, "distances_Å": {"Pd–C": [2.267, 2.279, 2.291, 2.403, 2.418]}, "Hirshfeld_charge_e": -0.38}, {"part": "allyl", "count": 1, "distances_Å": {"Pd–C": [2.076, 2.112, 2.119]}, "Hirshfeld_charge_e": -0.23}], "angles_degrees": {"MeCp–Pd–allyl": [175]}, "zero_point_energy_eV": 4.986, "atoms_Å": "Pd 0.000 0.000 0.000; C 1.100 -1.006 1.740; C 0.460 -2.017 0.956; C 1.145 -3.156 0.253; C -0.968 -1.891 1.154; C -1.203 -0.756 1.938; C 0.079 -0.165 2.260; H 2.175 -0.877 1.861; H 0.571 -3.485 -0.625; H 1.251 -4.023 0.928; H 2.151 -2.866 -0.085; H -1.721 -2.549 0.718; H -2.174 -0.359 2.234; H 0.230 0.707 2.896; C -0.142 1.981 -0.737; C -0.503 1.032 -1.729; C 0.466 0.048 -2.059; H -0.914 2.641 -0.328; H 0.880 2.374 -0.704; H -1.547 0.916 -2.039; H 1.525 0.322 -2.111; H 0.169 -0.801 -2.683"}}, {"species": "Pd(MeCp)(allyl)⁺", "spin": "doublet", "⟨S²⟩_in_ωB97M-V": 0.76, "spins_relaxed": ["doublet", "quartet"], "starts_relaxed": {"by the learned potential": 30, "by DFT": 4}, "in_ωB97X-D3(BJ)": {"parts": [{"part": "Pd", "count": 1, "Hirshfeld_charge_e": 0.7, "Hirshfeld_spin": 0.29}, {"part": "MeCp", "count": 1, "distances_Å": {"Pd–C": [2.267, 2.268, 2.294, 2.295, 2.313]}, "Hirshfeld_charge_e": 0.2, "Hirshfeld_spin": 0.67}, {"part": "allyl", "count": 1, "distances_Å": {"Pd–C": [2.136, 2.137, 2.158]}, "Hirshfeld_charge_e": 0.1, "Hirshfeld_spin": 0.04}], "angles_degrees": {"MeCp–Pd–allyl": [171]}, "zero_point_energy_eV": 4.995, "atoms_Å": "Pd 0.000 0.000 0.000; C 0.870 -0.655 1.989; C 0.748 -1.844 1.179; C 1.857 -2.742 0.751; C -0.651 -1.995 0.861; C -1.376 -0.992 1.546; C -0.427 -0.155 2.248; H 1.803 -0.263 2.395; H 1.629 -3.239 -0.203; H 1.995 -3.531 1.511; H 2.808 -2.197 0.665; H -1.077 -2.800 0.263; H -2.459 -0.863 1.543; H -0.674 0.711 2.864; C 0.879 1.771 -0.809; C -0.404 1.612 -1.376; C -0.691 0.372 -1.987; H 1.085 2.615 -0.146; H 1.752 1.321 -1.302; H -1.220 2.286 -1.090; H 0.095 -0.156 -2.545; H -1.720 0.115 -2.251"}}, {"species": "Pd(MeCp)(allyl)⁻", "spin": "doublet", "⟨S²⟩_in_ωB97M-V": 0.76, "starts_relaxed": {"by the learned potential": 26, "by DFT": 3}, "in_ωB97X-D3(BJ)": {"parts": [{"part": "Pd", "count": 1, "Hirshfeld_charge_e": 0.5, "Hirshfeld_spin": 0.48}, {"part": "MeCp", "count": 1, "distances_Å": {"Pd–C": [2.293, 2.32, 2.813, 2.843, 3.102]}, "Hirshfeld_charge_e": -0.85, "Hirshfeld_spin": 0.18}, {"part": "allyl", "count": 1, "distances_Å": {"Pd–C": [2.104, 2.272, 2.287]}, "Hirshfeld_charge_e": -0.66, "Hirshfeld_spin": 0.34}], "angles_degrees": {"MeCp–Pd–allyl": [165]}, "zero_point_energy_eV": 4.832, "atoms_Å": "Pd 0.000 0.000 0.000; C 0.834 -1.461 1.557; C 0.044 -2.576 1.129; C 0.550 -3.761 0.350; C -1.282 -2.355 1.560; C -1.342 -1.117 2.243; C -0.034 -0.551 2.254; H 1.925 -1.409 1.520; H -0.284 -4.417 0.049; H 1.258 -4.377 0.936; H 1.074 -3.446 -0.569; H -2.133 -3.006 1.333; H -2.239 -0.655 2.665; H 0.280 0.328 2.822; C -0.665 1.938 -0.982; C -0.422 0.861 -1.872; C 0.847 0.276 -2.106; H -1.689 2.298 -0.844; H 0.133 2.648 -0.736; H -1.297 0.371 -2.324; H 1.766 0.851 -1.944; H 0.926 -0.582 -2.782"}}], "notes_on_the_results": {"doubts": ["ωB97M-V lies 0.31 eV outside the other functionals' range for e⁻ + Pd(MeCp)(allyl) → Pd(MeCp) + allyl⁺ + 2 e⁻, so the main value is unsure. In smaller compounds of transition metals where it did so, CCSD(T) usually lay towards the others.", "The methods disagree on the spin of MeCp⁺: the singlet is lower in ωB97M-V, by up to 0.04 eV. The relaxed MeCp⁺ is taken as the triplet in every method."]}, "run_times": ["ωB97X-D3(BJ) relaxations of a neutral species, with its vibrations, and its single points in four functionals and with spin–orbit coupling, and its ions at that structure, its Hartree–Fock orbitals and its dipole in small fields, in PySCF (22 atoms): 1,627 s on 16 vCPUs (AMD EPYC).", "search over the ions' shapes, conformers and spins, with the learned potential OrbMol-v2, 4 runs (8 to 22 atoms): 35 to 210 s each on 4 vCPUs (AMD EPYC).", "ωB97X-D3(BJ) relaxations of a cation, with its vibrations, and its single points in four functionals and with spin–orbit coupling, in PySCF (22 atoms): 1,528 s on 16 vCPUs (AMD EPYC).", "ωB97X-D3(BJ) relaxations of an anion, with its vibrations, and its single points in four functionals and with spin–orbit coupling, in PySCF (22 atoms): 1,448 s on 16 vCPUs (AMD EPYC).", "ωB97X-D3(BJ) relaxations of a neutral species, with its vibrations, and its single points in four functionals and with spin–orbit coupling, and its ions at that structure, its Hartree–Fock orbitals and its dipole in small fields, in PySCF, 3 runs (8 to 13 atoms): 275 to 984 s each on 4 vCPUs (AMD EPYC).", "ωB97X-D3(BJ) relaxations of a cation, with its vibrations, and its single points in four functionals and with spin–orbit coupling, in PySCF, 3 runs (8 to 13 atoms): 130 to 481 s each on 4 vCPUs (AMD EPYC).", "ωB97X-D3(BJ) relaxations of an anion, with its vibrations, and its single points in four functionals and with spin–orbit coupling, in PySCF, 3 runs (8 to 13 atoms): 205 to 1,003 s each on 4 vCPUs (AMD EPYC, Intel Xeon).", "ωB97X-D3(BJ) relaxations of a neutral species, with its vibrations, and its single points in four functionals and with spin–orbit coupling, in PySCF (14 atoms): 545 s on 8 vCPUs (AMD EPYC)."]}